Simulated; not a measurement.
{"formula": "Zn2TeS", "space_group": "Cm", "property": "Bader charges", "method": {"name": "r²SCAN, with Bader's analysis of the density", "program": "our DFT code", "known_error": "In our tests on over 100 crystals, our DFT code's and VASP's mean charges of an element differed by 0.01 e in the median, and by about 0.3 e at most, in perchlorates, where our DFT code's match a calculation with all the electrons."}, "notes": ["Sites are numbered by element in the order of the structure's list, and are given only where an element's atoms differ by 0.05 e or more.", "A Bader charge is not an oxidation state: in a salt it's usually smaller, and in an alloy it also counts how the atoms share the space.", "Our own script averages the atoms' charges, and gives any maximum of the density on a bond between two like atoms of a non-metal or metalloid to those atoms.", "The values leave out spin–orbit coupling.", "The remaining notes are on the crystal's structure and ground state.", "The gap in r²SCAN is typically 20 to 30% too narrow, by our tests."], "structure": {"cell": {"a": 13.464, "b": 4.078, "c": 7.037, "beta": 100.39}, "sites": [["Zn", "2a", 0, 0, 0], ["Zn", "2a", 0.2278, 0, 0.748], ["Zn", "2a", 0.4718, 0, 0.4433], ["Zn", "2a", 0.7437, 0, 0.2031], ["Te", "2a", 0.4256, 0, 0.7915], ["Te", "2a", 0.6692, 0, 0.5256], ["S", "2a", 0.1784, 0, 0.0482], ["S", "2a", 0.921, 0, 0.275]], "relaxed_in": "r²SCAN", "starting_structure": "a calculated one from the Alexandria database"}, "values": {"mean_charges_e": {"Zn": 0.79, "Te": -0.61, "S": -0.96}, "charges_of_unlike_sites_e": {"Zn1": 0.78, "Zn2": 0.69, "Zn3": 0.79, "Zn4": 0.89}, "mean_basin_volumes_Å3": {"Zn": 15.0, "Te": 37.5, "S": 27.5}}, "ground_state": {"method": "r²SCAN", "program": "our DFT code", "energy_above_hull_meV_per_atom": 50, "magnetic_order": "none"}, "run_times": {"this_property": ["Our DFT code, r²SCAN single point with Bader charges (8 atoms, 225 k-points): 26 s on 4 vCPUs (AMD EPYC)."]}}